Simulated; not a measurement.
{"formula": "Y2ScAs3", "space_group": "P-3m1", "property": "Bader charges", "method": {"name": "r²SCAN, with Bader's analysis of the density", "program": "our DFT code", "known_error": "In our tests on over 100 crystals, our DFT code's and VASP's mean charges of an element differed by 0.01 e in the median, and by about 0.3 e at most, in perchlorates, where our DFT code's match a calculation with all the electrons."}, "notes": ["Sites are numbered by element in the order of the structure's list, and are given only where an element's atoms differ by 0.05 e or more.", "A Bader charge is not an oxidation state: in a salt it's usually smaller, and in an alloy it also counts how the atoms share the space.", "Our own script averages the atoms' charges, and gives any maximum of the density on a bond between two like atoms of a non-metal or metalloid to those atoms.", "Electrons between the atoms, as in an electride, count as an atom's unless the density has a maximum there."], "structure": {"cell": {"a": 4.041, "c": 9.879}, "sites": [["Y", "2d", "1/3", "2/3", 0.3274], ["Sc", "1a", 0, 0, 0], ["As", "1b", 0, 0, 0.5], ["As", "2d", "1/3", "2/3", 0.8461]], "relaxed_in": "r²SCAN", "starting_structure": "a calculated one from the Open Quantum Materials Database"}, "values": {"mean_charges_e": {"Y": 1.82, "Sc": 1.7, "As": -1.78}, "charges_of_unlike_sites_e": {"As1": -1.82, "As2": -1.76}, "mean_basin_volumes_Å3": {"Y": 15.4, "Sc": 11.4, "As": 32.5}}, "ground_state": {"method": "r²SCAN", "program": "our DFT code", "energy_above_hull_meV_per_atom": 15, "magnetic_order": "none"}, "run_times": {"this_property": ["Our DFT code, r²SCAN single point with Bader charges (6 atoms, 576 k-points): 12 s on 4 vCPUs (AMD EPYC)."]}}